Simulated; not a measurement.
{"step": "CH3CHC(O)CCHCHC* + O* → CH3CC(O)CCHCHC* + OH*", "face": "Ir(111)", "about": "Part of a network of reactions for the thermal atomic layer deposition of Ir on itself. The slab was cut from the crystal at rev-vdW-DF2's lattice (a = 3.859 Å), and is 11.1 Å thick, with its lowest 67% of atoms held. In rev-vdW-DF2's tests of this slab with Cl, CO and an adatom, a finer k-mesh than the energies' moved an energy of adsorption by up to 0.02 eV (1.0%), a wider cell (where the site was the same) by 0.05 eV (2.3%), and more held layers by 0.06 eV (2.9%), where the percentages are of those energies' mean size.", "method": "Plane-wave PAW DFT in our DFT code. rev-vdW-DF2 made the structures and vibrations, from starts that learned potentials proposed, and r²SCAN+rVV10, optB88-vdW and RPBE are single points on those structures. optB88-vdW is close kin to rev-vdW-DF2, so their agreement shows little, and RPBE has no dispersion, so it binds large fragments too weakly. A star marks what is adsorbed. Each fragment is alone in its cell on a clean face, where a film that grows is crowded and rough. Energies are electronic, with no zero-point energy unless they say so. The slab is Ir96, with its lowest 64 atoms held, in a cell of 1.03 nm² by 27.5 Å, with a dipole correction. Its k-mesh is 2×2 shifted for structures and 3×3 shifted for energies, which are extrapolated from a Gaussian smearing of 0.2 eV. Each energy had a search for lower electronic states. rev-vdW-DF2's also tested for a magnet, and the other methods have spin only where it found one. Wavenumbers are with the slab held still, so by the reduced mass the stretch of a bond to one of its atoms is too low, by up to about half where that atom is much the lighter. Reactants and products are each at their lowest found, and apart, from runs that aren't among those timed here. Atoms count as bonded within 1.22 times the sum of their covalent radii plus 0.1 Å, and hollows of different stacking aren't told apart.", "search": "The learned potential PET-MAD began 18 scans and 40 guesses with the bonds half made, and refined the lowest, which it also tried at 24 other places. Another learned potential climbed from 32 copies of the lowest tops. DFT tried 3 of the lowest paths, and a lower one may exist. Moves between sites and conformers are taken to be faster than the step. One calculator jumped between all these structures, which is the likely cause of any warning on its trajectory's energy.", "known_errors": ["Against 15 barriers of small molecules on Ru, Rh, Ir and NiAl, derived from measurements (three are those of functionals that match molecular beams, one of them RPBE), the mean absolute error was 0.41 eV (46% of the mean size) in rev-vdW-DF2, 0.50 (55%) in r²SCAN+rVV10, 0.35 (39%) in optB88-vdW and 0.16 (18%) in RPBE. On average rev-vdW-DF2 put the 7 from the gas 0.56 eV (77%) too low, the 5 splittings on the surface 0.29 eV (31%) too low and the 3 recombinations 0.28 eV (22%) too high. In rev-vdW-DF2, 29 differences between them of over 0.2 eV (0.87 on average) were 58% off, and 86% had the right sign. So rev-vdW-DF2 missed our pass mark (0.2 eV and 25%, with differences under 50% off and 85% right in sign). RPBE met it. Trends between faces are barely tested. No measured case had a halogen, a precursor or a large ligand, or was on Mo or a silicide.", "A random 162 steps were searched again on PET-MAD alone, about three times as hard and from another seed. In rev-vdW-DF2 its top was over 0.1 eV lower (about 14% of a typical barrier) in 24, and that much higher in 11. Only 10 of the lower ones were converged saddles that lead to the products, and those were at most 0.5 eV lower.", "As a test of the program alone, VASP made r²SCAN+rVV10 single points on the same structures for 1099 steps of smaller fragments without spin. Its barriers differed from our DFT code's by a mean 0.004 eV (0.6% of their mean size), and by at most 0.03."], "outcome": "The top is a saddle that was converged on DFT's forces, with a negative curvature along its mode. DFT relaxations from its two sides gave the structures before and after it. Those could stop at 0.05 eV/Å, so either may be a shelf and no true minimum.", "top_above_the_reactants_eV": {"rev-vdW-DF2": 1.25, "r²SCAN+rVV10": 1.41, "optB88-vdW": 1.35, "RPBE": 1.17, "range": "0.24 eV, 19% of their mean size (0.16 eV without RPBE)"}, "reaction_energy_eV": {"rev-vdW-DF2": 0.17, "r²SCAN+rVV10": 0.18, "optB88-vdW": 0.33, "RPBE": 0.15, "range": "0.18 eV, 87% of their mean size (0.16 eV without RPBE)", "signs": "agree"}, "rates": {"about": "By transition-state theory, at kT/h over the highest in free energy of the top and the two sides, with no tunnelling, diffusion or count of equivalent paths. Where two fragments meet, a constant is per site, and is to be multiplied by both coverages. The adsorbate's atoms vibrate harmonically on a rigid slab, with imaginary modes and those under 50 cm⁻¹ raised to that, which understates the entropy of what is loosely bound.", "°C": [200, 300, 400], "forward": {"rev-vdW-DF2_zero_point_change_to_the_top_eV": -0.14, "rev-vdW-DF2_prefactor_over_the_top_at_300_°C_per_s": "1.4e+13", "log10_rate_constant_per_s": {"rev-vdW-DF2": [1.3, 3.4, 4.9], "r²SCAN+rVV10": [-0.4, 2.0, 3.7], "optB88-vdW": [0.2, 2.5, 4.1], "RPBE": [2.1, 4.1, 5.5], "range": [2.5, 2.1, 1.8], "range_without_RPBE": [1.7, 1.4, 1.2]}}, "backward": {"rev-vdW-DF2_zero_point_change_to_the_top_eV": -0.1, "rev-vdW-DF2_prefactor_over_the_top_at_300_°C_per_s": "6.9e+12", "log10_rate_constant_per_s": {"rev-vdW-DF2": [2.3, 4.2, 5.5], "r²SCAN+rVV10": [0.8, 2.9, 4.4], "optB88-vdW": [3.0, 4.7, 5.9], "RPBE": [3.0, 4.7, 6.0], "range": [2.2, 1.8, 1.6], "range_without_RPBE": [2.2, 1.8, 1.5]}}}, "in_rev-vdW-DF2": {"apart": {"CH3CHC(O)CCHCHC*": "C to 3 Ir; C to 1 Ir (×3); O to 1 Ir", "O*": "O to 3 Ir", "CH3CC(O)CCHCHC*": "C to 3 Ir; C to 1 Ir (×2); C to 2 Ir (×2)", "OH*": "O to 2 Ir"}, "along_the_path": {"before": {"eV_against_the_top_on_the_structures_mesh": -0.82, "parting_C9–H10_Å": 1.1, "forming_H10–O15_Å": 2.26, "bonded": "C to 3 Ir; C to 1 Ir (×3); C to 2 Ir; O to 3 Ir"}, "top": {"eV_against_the_top_on_the_structures_mesh": 0.0, "parting_C9–H10_Å": 1.35, "forming_H10–O15_Å": 1.24, "bonded": "C to 3 Ir; C to 1 Ir (×3); C to 2 Ir; O to 2 Ir"}, "after": {"eV_against_the_top_on_the_structures_mesh": -0.34, "parting_C9–H10_Å": 2.07, "forming_H10–O15_Å": 0.98, "bonded": "C to 3 Ir; C to 1 Ir (×3); C to 2 Ir; O to 2 Ir"}}, "at_the_top": {"bonds_to_the_slab_Å": {"C1–Ir(s)": [1.91, 2.02, 2.24], "C2–Ir(s)": [2.21], "C4–Ir(s)": [2.29], "C6–Ir(s)": [2.02, 2.17], "C9–Ir(s)": [2.03], "O15–Ir(s)": [2.05, 2.1]}, "own_bonds_Å": {"C1–C2": 1.43, "C2–C4": 1.42, "C4–C6": 1.48, "C6–C7": 1.5, "C7–O8": 1.23, "C7–C9": 1.49, "C9–H10": 1.35, "C9–C11": 1.51, "H10–O15": 1.24}, "bader_charge_e": -1.18, "bader_charges_e": {"C1": -0.34, "C2": -0.04, "C4": -0.04, "C6": -0.22, "C7": 0.95, "O8": -1.06, "C9": -0.27, "C11": 0.02, "O15": -0.82}, "work_function_eV": {"clean": 5.75, "with_it": 5.54}, "d_band_centre_of_the_bonded_atoms_when_clean_eV": -2.13, "largest_move_of_a_slab_atom_Å": 0.3, "wavenumbers_cm-1": "1265i 59 123 147 198 249 260 269 286 304 332 333 370 433 465 492 515 548 609 701 706 789 828 868 909 960 968 1046 1054 1093 1129 1159 1181 1215 1328 1331 1350 1389 1401 1598 2883 2935 2980 3081 3098", "structure_Å": "C1 0.00 0.00 1.38; C2 -0.94 0.57 2.29; H3 -1.65 -0.01 2.88; C4 -0.84 1.98 2.26; H5 -1.49 2.63 2.85; C6 0.44 2.52 1.73; C7 1.46 3.01 2.71; O8 1.25 2.95 3.91; C9 2.74 3.50 2.11; H10 2.62 4.84 2.04; C11 3.95 3.26 2.97; H12 4.24 2.19 2.96; H13 4.82 3.84 2.62; H14 3.74 3.54 4.02; O15 2.64 6.01 1.61; Ir(s) 1.28 1.13 0.30; Ir(s) 0.00 -1.36 0.04; Ir(s) -1.54 1.17 0.24; Ir(s) -0.03 3.54 0.05; Ir(s) 2.75 3.38 0.08; Ir(s) 1.32 5.89 0.05; Ir(s) 4.02 5.87 0.04"}}, "run_times": ["a search for a fragment's poses with the learned potential PET-MAD (110 atoms): 972 s on 16 vCPUs (AMD EPYC).", "a search for a step's saddles with the learned potential PET-MAD (111 atoms): 2,738 s on 16 vCPUs (AMD EPYC).", "rev-vdW-DF2 search for a saddle and its ends in our DFT code, with the learned potential PET-MAD choosing the steps, 2 runs (111 atoms): 755 to 1,167 s each on 16 vCPUs (AMD EPYC).", "rev-vdW-DF2 relaxation of a slab in our DFT code (96 atoms): 58 s on 16 vCPUs (AMD EPYC).", "rev-vdW-DF2 single point on a slab in our DFT code, with a search for lower electronic states, 3 runs (96 to 111 atoms): 30 to 856 s each on 16 vCPUs (AMD EPYC).", "r²SCAN+rVV10 single point on a slab in our DFT code, with a search for lower electronic states, 2 runs (96 to 111 atoms): 206 to 444 s each on 16 vCPUs (AMD EPYC).", "optB88-vdW single point on a slab in our DFT code, with a search for lower electronic states, 2 runs (96 to 111 atoms): 52 to 125 s each on 16 vCPUs (AMD EPYC).", "RPBE single point on a slab in our DFT code, with a search for lower electronic states, 2 runs (96 to 111 atoms): 39 to 96 s each on 16 vCPUs (AMD EPYC).", "searches for saddles and their ends with a learned potential, and not DFT (111 atoms): 7 s on one shared H100.", "rev-vdW-DF2 force constants of an adsorbate by finite differences in our DFT code, 3 runs (111 atoms): 959 to 1,149 s each on 16 vCPUs (AMD EPYC)."]}